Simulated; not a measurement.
{"formula": "Co2HfGa", "space_group": "P4/mmm", "property": "magnetic ordering temperature, exchange couplings and magnons", "method": {"name": "r²SCAN linear response, with a classical Monte Carlo", "program": "The DFT code and UppASD 6.0.2"}, "notes": ["The spins are turned slightly, with all the electrons free to relax, and the energy is mapped on E = −Σ J e·e over pairs of unit vectors, so a positive J favours parallel spins.", "The model leaves out anisotropy, which can hold a collinear order against a small gain.", "The Curie–Weiss temperature is much rougher than an ordering temperature, and can have the wrong sign where couplings compete.", "A coupling's neighbours are the number of such pairs that an atom of its first site has, on average.", "The values leave out spin–orbit coupling.", "The remaining notes are on the crystal's structure and ground state.", "r²SCAN puts the magnetic metals Cr, Fe and Co too low in energy beside many of their compounds, so one that has been made can seem unstable, most of all where that element is among its competing phases.", "r²SCAN can give a metal moments that are too large, or that the real one lacks, and can choose the wrong order."], "caution": "Some of these results are doubtful; see the notes after them.", "structure": {"cell": {"a": 4.179, "c": 3.115}, "sites": [["Co", "2e", 0, 0.5, 0.5], ["Hf", "1a", 0, 0, 0], ["Ga", "1c", 0.5, 0.5, 0]], "relaxed_in": "r²SCAN", "starting_structure": "a calculated one from the Open Quantum Materials Database"}, "values": {"curie_temperature_K": null, "mean_field_temperature_K": null, "curie_weiss_temperature_K": 335, "model_keeps_the_order": false, "magnon_bandwidth_meV": null, "mean_spins_with_what_they_induce_μB": {"Co": 0.52}, "chief_couplings": [{"pair": "Co–Co", "distance_Å": 2.95, "neighbours": 4, "J_meV": 16.3}, {"pair": "Co–Co", "distance_Å": 3.11, "neighbours": 2, "J_meV": 16.4}, {"pair": "Co–Co", "distance_Å": 4.18, "neighbours": 2, "J_meV": -2.3}, {"pair": "Co–Co", "distance_Å": 4.18, "neighbours": 2, "J_meV": -0.4}, {"pair": "Co–Co", "distance_Å": 4.29, "neighbours": 8, "J_meV": -4.9}, {"pair": "Co–Co", "distance_Å": 5.21, "neighbours": 4, "J_meV": -3.0}, {"pair": "Co–Co", "distance_Å": 5.21, "neighbours": 4, "J_meV": 2.1}, {"pair": "Co–Co", "distance_Å": 5.91, "neighbours": 4, "J_meV": 5.6}, {"pair": "Co–Co", "distance_Å": 6.23, "neighbours": 2, "J_meV": 2.6}]}, "measured": ["Measured on Co2HfGa (L2_1, Fm-3m): Curie-Weiss temperature 188 K."], "ground_state": {"method": "r²SCAN", "program": "dft", "energy_above_hull_meV_per_atom": 144, "magnetic_order": "ferromagnetic"}, "notes_on_the_results": {"notes": ["In this calculation it is a metal. The moment on Hf (0.37 μB) counts as induced, and not as a spin. Induced moments are by Hirshfeld's partitioning.", "All of one atom's couplings add up to: Co +86.6 meV. The model fades them out between 12 and 24 Å, and each sum is of the faded ones, though the chief couplings are given whole.", "Cooled in UppASD, the model ends in another collinear order, 11 meV per spin below this order. That gain is 19.9% of the cooled state's energy. In that state the Co–Co pairs at 3.11 Å that are parallel in this order have a mean cosine of −1.00, and the Co–Co pairs at 4.29 Å that are parallel in this order have a mean cosine of −1.00.", "In a classical Monte Carlo (UppASD) the cooled state orders at 327 K, against 418 K in mean field. Since that state isn't the collinear order that was calculated, neither of its temperatures is given as a value. Couplings from small turns may not hold so far from the calculated order, so they suggest only that turning some spins would lower it. Moments this small change their size as they turn, which the model leaves out, so the temperatures may be wrong by a factor of two or more.", "The response is on a k-mesh of 1,728 points, with a smearing of 0.1 eV.", "A metal's distant couplings converge slowly. In our test on 142 metals of up to 16 atoms, by the force theorem, a k-mesh 1.5 times as fine, with the couplings faded out by 36 Å, changed the mean-field temperature by a median 1%. It changed those stiffnesses and magnon speeds that we would give as values by a median 3%, and one in ten by over 14%, and it reversed the order's stability against small turns in 9 of the metals.", "The remaining notes are on the crystal's structure and ground state.", "The crystal lies 144 meV per atom above another structure of this formula, one from the Materials Project in space group Fm-3m."]}, "run_times": {"this_property": ["r²SCAN single point (4 atoms, 250 k-points, spin-polarised, light settings): 5 s on 4 vCPUs (Intel Xeon).", "r²SCAN single point with exchange couplings (4 atoms, 1,728 k-points, spin-polarised): 19 min on 4 vCPUs (Intel Xeon).", "UppASD, classical Heisenberg Monte Carlo temperature scan with the model's ground state (2 spins and 2,114 couplings per cell, supercells of some thousands of spins): 11 min on 4 vCPUs (AMD EPYC).", "Together these used 2.0 vCPU-hours."]}}